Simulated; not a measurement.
{"formula": "Sr3CaHf4O12", "space_group": "Pm", "property": "spin–orbit splittings at the band edges", "method": {"name": "r²SCAN with spin–orbit coupling", "program": "dft", "known_error": "In our tests on 11 semiconductors with no atom heavier than tellurium, r²SCAN's split-off energies were typically 5% under the measured ones (in Carrier and Wei, arXiv:cond-mat/0403409), while its gaps are usually too narrow, and its spin splittings have had only one test against measurement (Sakano et al., arXiv:1205.3005)."}, "notes": ["The bands, and so the gap, were made self-consistent with spin–orbit coupling, with no atom moved.", "The remaining notes are on the crystal's structure and ground state.", "The gap in r²SCAN is typically 20 to 30% too narrow, by our tests."], "caution": "Some of these results are doubtful; see the notes after them.", "structure": {"cell": {"a": 5.718, "b": 8.121, "c": 5.782, "beta": 90.16}, "sites": [["Sr", "1a", 0, 0, 0], ["Sr", "1a", 0.4846, 0, 0.507], ["Sr", "1b", 0.4981, 0.5, 0.4436], ["Ca", "1b", 0.9856, 0.5, 0.9306], ["Hf", "2c", 0.4928, 0.2525, 0.9738], ["Hf", "2c", 0.9938, 0.2519, 0.4712], ["O", "1a", 0.5635, 0, 0.9655], ["O", "1a", 0.9202, 0, 0.4485], ["O", "1b", 0.0655, 0.5, 0.5124], ["O", "1b", 0.3994, 0.5, 0.9856], ["O", "2c", 0.2092, 0.2093, 0.757], ["O", "2c", 0.2846, 0.2158, 0.2631], ["O", "2c", 0.7085, 0.2872, 0.6882], ["O", "2c", 0.7877, 0.3009, 0.1794]], "relaxed_in": "r²SCAN", "starting_structure": "a calculated one from the Materials Project"}, "values": {"r²SCAN_gap_without_the_coupling_eV": 4.82, "r²SCAN_gap_with_the_coupling_eV": 4.73, "valence_top_at": "Γ", "conduction_bottom_at": "Γ", "valence_spin_splitting_meV": 0, "valence_spin_splitting_coefficient_α_eV_Å": 0.11, "conduction_split_off_energy_eV": 0.25, "conduction_spin_splitting_meV": 0, "conduction_spin_splitting_coefficient_α_eV_Å": 0.07}, "ground_state": {"method": "r²SCAN", "program": "dft", "energy_above_hull_meV_per_atom": 8, "magnetic_order": "none"}, "notes_on_the_results": {"notes": ["Without the coupling, the valence edge at Γ has three levels within 76 meV. With it, the second pair of levels there lies 42 meV lower than the first, and the third 150 meV lower. The closest fit to one threefold level has a split-off energy of 115 meV. That doesn't count as a value, since without the coupling another level lies only 28 meV beyond them, and may be among those pairs.", "Without the coupling, the conduction edge at Γ has three levels within 160 meV. With it, the second pair of levels there lies 98 meV higher than the first, and the third 318 meV higher. That fits one threefold level which the crystal field has split, with a split-off energy of 245 meV, though the levels' orbitals weren't examined.", "Spins at the valence edge: the band's two branches lie within 1 meV of each other. Near Γ they part by 2αk, with a linear coefficient α of 0.11 eV Å along [0 1 0], under 0.05 along [2 0 −3], and next to nothing at right angles to both. The spins keep mostly to one axis, along [1 0 0]. Their component along it makes up 96% of their squared length, with each direction of k weighted by its splitting squared. But the spin–orbit field that splits the branches keeps less to one axis than the spins do, since they follow it more fully along some axes than along others. The field's share, which is the largest α² over the sum of α² along α's three principal axes, is 83%, and counts as the overall share. Rashba's pattern makes up 61% of the spins' squared length, with the same weights.", "Spins at the conduction edge: the band's two branches lie within 1 meV of each other. Near Γ they part by 2αk, with a linear coefficient α of 0.07 eV Å across [3 0 −2] and next to nothing along it. The spins mix Rashba's pattern with Dresselhaus's. Their component along any one axis makes up at most 55% of their squared length, with each direction of k weighted by its splitting squared. But the spin–orbit field that splits the branches keeps less to one axis than the spins do, since they follow it more fully along some axes than along others. The field's share, which is the largest α² over the sum of α² along α's three principal axes, is 51%, and counts as the overall share. Rashba's pattern makes up 16% of the spins' squared length, with the same weights."]}, "run_times": {"this_property": ["r²SCAN+SOC single point with band energies (20 atoms, 36 k-points, with a search for the band edges over many further k-points): 2.0 min on 16 vCPUs (AMD EPYC)."]}}